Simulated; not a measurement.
{"formula": "Li2MnBr5", "space_group": "Cm", "property": "effective masses", "method": {"name": "r²SCAN+U+rVV10 without spin–orbit coupling or phonons, as the bare bands' conductivity masses, averaged over each edge's carriers at 300 K", "program": "The DFT code and BoltzTraP2 26.3.1", "known_error": "We have no test on magnets, whose masses depend strongly on the functional and the U."}, "notes": ["A carrier's mass is the harmonic mean over directions.", "The distance to the next band is the least at one k-point, among the states within 0.1 eV of the edge.", "The moments are held in their order, which a real crystal may have lost at 300 K. Another order, even of nearly the same energy, can halve or double a heavy mass.", "These masses can depend strongly on the U, and with the same U two codes differed by a quarter in one of our tests. Real carriers in such a crystal may hop as small polarons, which are left out.", "The remaining notes are on the crystal's structure and ground state.", "In our tests on five chlorides and bromides, the gap in r²SCAN with a U was up to 1.5 eV too narrow.", "r²SCAN+U+rVV10 can choose the wrong magnetic order, or give one to a crystal that really has none."], "caution": "Some of these results are doubtful; see the notes after them.", "structure": {"cell": {"a": 10.416, "b": 8.422, "c": 6.048, "beta": 127.03}, "sites": [["Li", "4b", 0, 0.2112, 0], ["Mn", "2a", 0.2018, 0, 0.8148], ["Br", "2a", 0.186, 0, 0.3649], ["Br", "2a", 0.4975, 0, 0.1495], ["Br", "2a", 0.9126, 0, 0.6028], ["Br", "4b", 0.2051, 0.289, 0.8718]], "relaxed_in": "r²SCAN+U+rVV10 (U = 1.7 eV on Mn)", "starting_structure": "a calculated one from the Alexandria database"}, "values": {"electron_mass_mₑ": 0.91, "electron_masses_by_direction_mₑ": {"along b": 0.36, "at 8° from a": 2.0, "at 8° from the normal to the ab plane": 25}, "electron_density_of_states_mass_mₑ": 1.7, "effective_density_of_conduction_states_at_300_K_per_cm3": 5.6e+19, "distance_to_the_next_conduction_band_of_its_spin_eV": 2.84, "hole_mass_mₑ": 2.1, "hole_masses_by_direction_mₑ": {"at 2° from the normal to the ab plane": 1.1, "at 2° from a": 3.6, "along b": 3.7}, "hole_density_of_states_mass_mₑ": 3.3, "effective_density_of_valence_states_at_300_K_per_cm3": 1.5e+20, "distance_to_the_next_valence_band_of_its_spin_eV": 0.01}, "ground_state": {"method": "r²SCAN+U+rVV10", "program": "dft", "energy_above_hull_meV_per_atom": 76, "magnetic_order": "antiferromagnetic"}, "notes_on_the_results": {"notes": ["The gap of these bands, 0.72 eV, is well under HSE06's, 1.49, so their edges may be other states than the real ones, or have other shapes.", "The magnetic cell is twice as large as the crystal's primitive cell. That folds the bands, so the next band can be the same one, brought from another wavevector."]}, "run_times": {"this_property": ["r²SCAN+U+rVV10 single point with band energies, 6 runs (16 atoms, 108 k-points, spin-polarised): from 40 s (bands at 258 k-points) to 87 s (bands at 254 k-points) on 16 vCPUs, summing to 6.6 min.", "BoltzTraP2, band interpolation and Boltzmann transport (16 atoms, 14 bands, 794 irreducible k-points): 23 s on 4 vCPUs (AMD EPYC).", "Together these used 1.8 vCPU-hours."]}}